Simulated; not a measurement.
{"formula": "CsKCaCl4", "space_group": "I4mm", "property": "electric field gradients and quadrupole couplings", "method": {"name": "r²SCAN+rVV10", "program": "dft", "known_error": "In our tests on 74 crystals, 83 quadrupole couplings of various elements lay typically 10% from the measured ones, and within 25% four times in five, though small ones can be far off."}, "notes": ["The gradients are for atoms at rest. Vzz is the tensor's principal value of largest size. A coupling is the size of eQVzz/h, for the isotope's tabulated quadrupole moment Q (Stone, IAEA, INDC(NDS)-0833, 2021). A site's number counts its element's sites in the structure's order.", "The remaining notes are on the crystal's structure and ground state.", "The gap of a halide in r²SCAN+rVV10 is typically 25 to 35% too narrow, by our tests."], "structure": {"cell": {"a": 5.294, "c": 16.515}, "sites": [["Cs", "2a", 0, 0, 0], ["K", "2a", 0, 0, 0.2826], ["Ca", "2a", 0, 0, 0.6406], ["Cl", "2a", 0, 0, 0.4753], ["Cl", "2a", 0, 0, 0.8028], ["Cl", "4b", 0, 0.5, 0.1479]], "relaxed_in": "r²SCAN+rVV10", "starting_structure": "a calculated one from the Alexandria database"}, "values": {"sites": {"Cs": {"Vzz_1e21_V_per_m2": -4.33, "asymmetry": 0.0, "isotope": "133Cs", "quadrupole_coupling_size_MHz": 0.359, "highest_NQR_line_MHz": 0.077}, "K": {"Vzz_1e21_V_per_m2": -0.72, "asymmetry": 0.0, "isotope": "39K", "quadrupole_coupling_size_MHz": 1.05, "highest_NQR_line_MHz": 0.527}, "Ca": {"Vzz_1e21_V_per_m2": -0.43, "asymmetry": 0.0, "isotope": "43Ca", "quadrupole_coupling_size_MHz": 0.427, "highest_NQR_line_MHz": 0.091}, "Cl1": {"Vzz_1e21_V_per_m2": 2.01, "asymmetry": 0.0, "Vzz_axis": "along c (towards a neighbouring Ca)", "isotope": "35Cl", "quadrupole_coupling_size_MHz": 3.97, "highest_NQR_line_MHz": 1.98}, "Cl2": {"Vzz_1e21_V_per_m2": 0.37, "asymmetry": 0.0, "Vzz_axis": "along c (towards a neighbouring Ca)", "isotope": "35Cl", "quadrupole_coupling_size_MHz": 0.723, "highest_NQR_line_MHz": 0.362}, "Cl3": {"Vzz_1e21_V_per_m2": 2.2, "asymmetry": 0.69, "Vzz_axis": "at right angles to c (towards a neighbouring Ca)", "isotope": "35Cl", "quadrupole_coupling_size_MHz": 4.35, "highest_NQR_line_MHz": 2.34}}}, "ground_state": {"method": "r²SCAN+rVV10", "program": "dft", "energy_above_hull_meV_per_atom": 54, "magnetic_order": "none"}, "notes_on_the_results": {"notes": ["By Löwdin's projections, Cl1's p orbital along the axis of Vzz holds 1.86 electrons, and the two across it 1.87 each on average; Cl2's p orbital along the axis of Vzz holds 1.82 electrons, and the two across it 1.90 each on average; Cl3's p orbital along the axis of Vzz holds 1.81 electrons, and the two across it 1.87 each on average. These counts move charge from anions to cations, so they compare only between sites with like neighbours, and to about 0.03 electron. In our tests an imbalance of under 0.2 electron followed the gradient poorly."]}, "run_times": {"this_property": ["r²SCAN+rVV10 single point with electric field gradients (7 atoms, 147 k-points): 35 s on 4 vCPUs (Intel Xeon).", "r²SCAN+rVV10 single point (7 atoms, 147 k-points): 41 s on 4 vCPUs (Intel Xeon).", "Together these used 5.1 vCPU-minutes."]}}